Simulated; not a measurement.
{"formula": "Sr2(CN2)ICl", "space_group": "Cm", "property": "band gap", "method": {"name": "HSE06, without phonons or spin–orbit coupling, but for the values that name the coupling", "program": "dft"}, "notes": ["The change that spin–orbit coupling makes to the gap is from HSE06 made self-consistent with it.", "Coordinates of k are in the reciprocal axes of the conventional cell."], "structure": {"cell": {"a": 9.608, "b": 4.33, "c": 8.519, "beta": 96.26}, "sites": [["Sr", "2a", 0, 0, 0], ["Sr", "2a", 0.3714, 0, 0.6154], ["C", "2a", 0.683, 0, 0.8189], ["N", "2a", 0.5655, 0, 0.8638], ["N", "2a", 0.8002, 0, 0.7742], ["I", "2a", 0.3195, 0, 0.1997], ["Cl", "2a", 0.0616, 0, 0.5308]], "relaxed_in": "r²SCAN", "starting_structure": "a calculated one from the Open Quantum Materials Database"}, "values": {"band_gap_eV": 5.24, "gap_type": "indirect", "valence_top_at": "zone-boundary point k = (1, 0, −0.5)", "conduction_bottom_at": "Γ", "least_direct_gap_eV": 5.41, "least_direct_gap_at": "Γ", "band_gap_with_spin_orbit_eV": 5.16, "least_direct_gap_with_spin_orbit_eV": 5.26}, "ground_state": {"method": "r²SCAN", "program": "dft", "energy_above_hull_meV_per_atom": 15, "band_gap_eV": 4.6, "band_gap_with_spin_orbit_eV": 4.57, "magnetic_order": "none"}, "notes_on_the_results": {"on_the_method": {"known_error": "In our tests on ten ionic halides to which it gave 4 to 6 eV, HSE06 was 1.1 to 2.6 eV narrower than the measured band gap."}}, "run_times": {"this_property": ["HSE06 single point with band energies, 2 runs (7 atoms): 9 s (24 k-points, bands at 1 k-point) and 15 s (30 k-points, bands at 5 k-points) on 16 vCPUs (Intel Xeon).", "HSE06+SOC single point with band energies (7 atoms, 24 k-points, bands at 1 k-point): 66 s on 16 vCPUs (Intel Xeon).", "Together these used 24 vCPU-minutes."]}}